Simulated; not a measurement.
{"material": "amorphous Hf₀.₆Ti₀.₄O₂ on monolayer MoSe₂", "family": "amorphous insulators on monolayer channels", "design": {"channel": "MoSe2", "host": "Hf", "guest": "Ti", "share": 0.4, "nitrogen": 0}, "what": "one periodic stack of amorphous Hf₀.₆Ti₀.₄O₂ and monolayer MoSe₂, with two interfaces", "formula": "Hf24Mo12Ti16H8O84Se24", "method": "A stack is periodic, with one perfect trigonal prismatic sheet of 12 formula units between the two faces of a film of the insulator. The film was melted and quenched alone by the learned potential PET-MAD, with every mass set to 25 u, and four hydrogens on each face, which extra anions balance (two H₂O in an oxide). Restraints kept it within 21 Å, the anions apart, and each hydrogen on an anion near its face. That potential, with D3's dispersion, laid the sheet on the film and set the stack's height. Then r²SCAN+rVV10 relaxed its atoms for up to about eight steps at Γ, and r²SCAN at one other k-point lined up the sheet and the film's middle by the potentials at their atoms. The insulator's edges are medians over 6 cells of the glass alone, which PET-MAD quenched and r²SCAN relaxed. They are from PBE0 with 1/ε∞ of exact exchange, in one snapshot of PET-MAD's zero-point and 300 K vibrations. The sheet is cut from the 2H crystal, as r²SCAN+rVV10 relaxes that. Its edges are the free sheet's in HSE06, each moved as spin–orbit coupling moves r²SCAN's. The code is our DFT code, but for the crystal, the spin–orbit shifts and the glass's ε∞, which are VASP's.", "check_against_measurements": {"summary": "This method failed its check, against 20 barriers for holes by photoemission on MoS₂ and WS₂ of one or more layers. A change of insulator was 1.31 eV off (root mean square), where 0.5 was allowed and predicting no change gives 1.28. The values were 1.0 eV off, and the worst, one each of TiO₂ and ZnO, 2.5 eV. Three changes of channel on silica were 0.95 eV off, against 0.57. Six conduction edges by internal photoemission were from 0.4 eV too low to 1.4 eV too high. These figures are from before hydrogen was tethered to the anions in the melt. The channel's gap, which the barrier for electrons subtracts, is unchecked, as are the density, the permittivity and the bonds.", "properties": {}}, "caveats": ["The barriers rest on the dipoles of the film's faces, which the potential and the assumed amount of hydrogen set, and the standard errors leave that out. The potential feels no long-range field, and nothing keeps a film unpolarised. So a stack's barriers are for the film's middle, between faces whose own can differ by 2 eV. An insulator that is grown on a sheet may meet it quite differently, and its screening of the sheet's gap isn't included.", "A stack has a gap if r²SCAN gives it over 0.3 eV at its one k-point. The others are averaged in, and the mean is unsound if they are the majority.", "By our own rule, a cell is partly crystallised if its cations' strongest Bragg peak is over half a perfect crystal's. Glassy ones have 0.15 to 0.4 of it, and some lie between.", "The hybrid's gaps of these glasses can miss those of real films by about 2 eV either way. Silica's is 9.9 eV against a measured 8.9 (Afanas'ev and Stesmans, 2000).", "The quick quench leaves defects in some films, such as molecules of water, or silicon with under four anions."], "this_stack": {"electron_barrier_ev": 0.609, "hole_barrier_ev": 2.924, "r2scan_gap_at_one_k_point_ev": 1.412}, "mean_of_all_stacks": {"electron_barrier_ev": 0.868, "hole_barrier_ev": 2.665, "percent_with_a_gap": 100.0}, "partly_crystallised": false, "strongest_bragg_peak_of_the_cations": 0.314, "closest_pair_across_without_hydrogen": {"atoms": "Se–O", "angstrom": 3.04}, "hydrogens_on_no_anion": 0, "oxygens_with_two_or_more_hydrogens": 0, "quench_ps": 13.8, "structure_from_learned_potential": {"lattice_angstrom": [[11.46, 0.0, 0.0], [-5.73, 9.924, 0.0], [0.0, 0.0, 23.86]], "sites_fractional": [["Mo", 0.1533, 0.6444, 0.0776], ["Se", 0.8199, 0.311, 0.0075], ["Se", 0.8147, 0.3077, 0.1448], ["Mo", 0.3191, 0.9783, 0.0779], ["Se", 0.9864, 0.6454, 0.0085], ["Se", 0.9859, 0.645, 0.1464], ["Mo", 0.1536, 0.1451, 0.079], ["Se", 0.8199, 0.8125, 0.0086], ["Se", 0.8191, 0.8119, 0.1473], ["Mo", 0.32, 0.4784, 0.0775], ["Se", 0.9868, 0.144, 0.01], ["Se", 0.9863, 0.1455, 0.1479], ["Mo", 0.4861, 0.8115, 0.0775], ["Se", 0.1523, 0.4772, 0.0081], ["Se", 0.1536, 0.4778, 0.1465], ["Mo", 0.4857, 0.3111, 0.0777], ["Se", 0.1523, 0.979, 0.0089], ["Se", 0.1531, 0.978, 0.1479], ["Mo", 0.6532, 0.6454, 0.0777], ["Se", 0.3187, 0.3108, 0.0087], ["Se", 0.3209, 0.3131, 0.1476], ["Mo", 0.8192, 0.9782, 0.0783], ["Se", 0.4866, 0.6452, 0.0082], ["Se", 0.4864, 0.6455, 0.1466], ["Mo", 0.6501, 0.143, 0.0763], ["Se", 0.3195, 0.8116, 0.0085], ["Se", 0.3191, 0.8112, 0.147], ["Mo", 0.8184, 0.4774, 0.0771], ["Se", 0.4841, 0.1444, 0.0076], ["Se", 0.4854, 0.1443, 0.1469], ["Mo", 0.9862, 0.8128, 0.0781], ["Se", 0.6525, 0.478, 0.0082], ["Se", 0.6528, 0.4782, 0.1468], ["Mo", 0.9859, 0.3108, 0.0778], ["Se", 0.6533, 0.9772, 0.0075], ["Se", 0.6509, 0.9783, 0.1465], ["O", 0.9635, 0.4324, 0.7589], ["Hf", 0.7376, 0.0026, 0.3364], ["Hf", 0.8589, 0.8378, 0.5541], ["O", 0.9264, 0.3959, 0.4793], ["O", 0.8526, 0.7844, 0.2847], ["Ti", 0.8945, 0.5962, 0.3934], ["O", 0.3902, 0.5596, 0.5577], ["O", 0.9999, 0.7986, 0.5846], ["O", 0.2316, 0.3494, 0.3254], ["O", 0.7084, 0.707, 0.6095], ["Ti", 0.9789, 0.8872, 0.3353], ["O", 0.8546, 0.5612, 0.799], ["O", 0.3101, 0.9302, 0.3962], ["O", 0.8264, 0.8569, 0.4719], ["O", 0.5009, 0.7175, 0.7736], ["O", 0.5781, 0.9862, 0.3781], ["O", 0.5709, 0.7453, 0.4964], ["O", 0.4631, 0.6266, 0.6553], ["Ti", 0.3261, 0.4635, 0.6249], ["O", 0.0662, 0.2014, 0.4111], ["O", 0.0754, 0.9629, 0.4166], ["O", 0.7451, 0.2642, 0.5507], ["Ti", 0.974, 0.296, 0.4254], ["O", 0.3297, 0.5576, 0.4325], ["Ti", 0.158, 0.5664, 0.4675], ["O", 0.4319, 0.8392, 0.5984], ["Hf", 0.8174, 0.0556, 0.6522], ["O", 0.455, 0.6028, 0.2941], ["O", 0.2879, 0.3013, 0.552], ["Hf", 0.364, 0.9012, 0.5321], ["O", 0.2717, 0.1705, 0.7492], ["Ti", 0.9603, 0.0259, 0.4467], ["Hf", 0.0955, 0.1733, 0.5859], ["O", 0.7263, 0.9317, 0.5688], ["O", 0.2622, 0.4725, 0.7026], ["O", 0.5841, 0.3054, 0.7866], ["Hf", 0.6169, 0.9129, 0.7541], ["O", 0.0502, 0.9523, 0.7145], ["O", 0.9884, 0.033, 0.8091], ["O", 0.0864, 0.5677, 0.6737], ["O", 0.5328, 0.3068, 0.5124], ["Ti", 0.7614, 0.3676, 0.7834], ["O", 0.6684, 0.8755, 0.6765], ["O", 0.5005, 0.1938, 0.6672], ["O", 0.2007, 0.9027, 0.5049], ["O", 0.3096, 0.7432, 0.4766], ["Hf", 0.5493, 0.7457, 0.5883], ["O", 0.6351, 0.409, 0.6036], ["O", 0.7123, 0.9685, 0.8264], ["Hf", 0.9813, 0.3833, 0.5624], ["O", 0.1117, 0.0558, 0.3132], ["O", 0.1348, 0.3964, 0.4965], ["Hf", 0.7119, 0.2856, 0.638], ["O", 0.539, 0.9713, 0.4903], ["Hf", 0.4574, 0.3172, 0.7341], ["O", 0.7584, 0.4153, 0.7017], ["O", 0.893, 0.2983, 0.6489], ["Hf", 0.8757, 0.1467, 0.82], ["O", 0.0598, 0.2594, 0.7727], ["O", 0.6487, 0.0835, 0.6314], ["O", 0.9643, 0.2064, 0.8939], ["O", 0.6217, 0.7656, 0.3905], ["O", 0.8014, 0.0969, 0.732], ["Ti", 0.1513, 0.859, 0.434], ["O", 0.6054, 0.5414, 0.715], ["Hf", 0.439, 0.9884, 0.656], ["O", 0.1411, 0.7341, 0.7689], ["O", 0.1918, 0.6192, 0.2931], ["Ti", 0.2508, 0.803, 0.3288], ["Ti", 0.5019, 0.351, 0.4152], ["O", 0.8149, 0.1346, 0.269], ["O", 0.9341, 0.6782, 0.6796], ["O", 0.658, 0.851, 0.2859], ["Hf", 0.7264, 0.0833, 0.5257], ["Hf", 0.6628, 0.6924, 0.3212], ["Hf", 0.8161, 0.315, 0.3002], ["O", 0.9462, 0.9752, 0.6199], ["O", 0.4273, 0.0721, 0.5741], ["O", 0.136, 0.3776, 0.6095], ["Hf", 0.4804, 0.1013, 0.3509], ["O", 0.3968, 0.3579, 0.6511], ["Hf", 0.6774, 0.6606, 0.4501], ["Ti", 0.0996, 0.1237, 0.7447], ["O", 0.5693, 0.2371, 0.4111], ["Ti", 0.2118, 0.2035, 0.3598], ["O", 0.4069, 0.4298, 0.7792], ["Ti", 0.447, 0.57, 0.7349], ["O", 0.052, 0.6609, 0.4416], ["O", 0.744, 0.4912, 0.4384], ["O", 0.7791, 0.2531, 0.826], ["O", 0.0432, 0.1791, 0.6746], ["O", 0.6209, 0.2088, 0.2943], ["O", 0.0959, 0.4672, 0.3937], ["O", 0.8541, 0.4872, 0.3367], ["O", 0.3586, 0.7409, 0.3644], ["Hf", 0.7308, 0.4354, 0.5195], ["O", 0.3139, 0.2964, 0.4348], ["O", 0.8267, 0.7125, 0.3846], ["Hf", 0.0611, 0.3679, 0.7035], ["O", 0.3547, 0.9432, 0.2902], ["Hf", 0.0656, 0.6714, 0.6109], ["O", 0.917, 0.1764, 0.568], ["O", 0.8767, 0.9672, 0.3681], ["O", 0.9661, 0.4351, 0.2467], ["Ti", 0.0919, 0.9333, 0.6453], ["O", 0.4772, 0.9566, 0.7313], ["O", 0.8413, 0.1111, 0.4604], ["Hf", 0.7342, 0.5747, 0.6566], ["Hf", 0.4255, 0.2477, 0.5858], ["Hf", 0.2778, 0.5362, 0.347], ["O", 0.0283, 0.0464, 0.5183], ["O", 0.574, 0.5112, 0.3706], ["O", 0.126, 0.5946, 0.5485], ["O", 0.3813, 0.2146, 0.3526], ["O", 0.856, 0.2326, 0.3653], ["O", 0.51, 0.4917, 0.4748], ["O", 0.8841, 0.4965, 0.5878], ["Ti", 0.9997, 0.6005, 0.7356], ["Hf", 0.4899, 0.8086, 0.4322], ["O", 0.2212, 0.8637, 0.6409], ["O", 0.7751, 0.6373, 0.5204], ["Ti", 0.3318, 0.4283, 0.487], ["O", 0.0742, 0.7805, 0.3471], ["O", 0.2157, 0.0974, 0.6165], ["H", 0.7822, 0.0928, 0.2329], ["H", 0.1048, 0.554, 0.2749], ["H", 0.4641, 0.6791, 0.2728], ["H", 0.9553, 0.5005, 0.2253], ["H", 0.7958, 0.5987, 0.797], ["H", 0.1769, 0.7825, 0.8031], ["H", 0.0484, 0.209, 0.8995], ["H", 0.9457, 0.9365, 0.8105]]}, "structure_after_r2scan": {"lattice_angstrom": [[11.46, 0.0, 0.0], [-5.73, 9.924, 0.0], [0.0, 0.0, 23.86]], "sites_fractional": [["Mo", 0.1298, 0.6019, 0.0739], ["Se", 0.7959, 0.2684, 0.0037], ["Se", 0.7932, 0.2677, 0.1427], ["Mo", 0.2949, 0.9351, 0.0742], ["Se", 0.9625, 0.6029, 0.0043], ["Se", 0.9618, 0.6038, 0.1417], ["Mo", 0.1294, 0.1021, 0.075], ["Se", 0.7953, 0.7698, 0.0041], ["Se", 0.795, 0.7691, 0.1438], ["Mo", 0.2959, 0.4355, 0.074], ["Se", 0.9623, 0.101, 0.0055], ["Se", 0.9622, 0.1022, 0.1442], ["Mo", 0.4624, 0.7694, 0.0743], ["Se", 0.1289, 0.435, 0.0043], ["Se", 0.1302, 0.4352, 0.1435], ["Mo", 0.462, 0.2688, 0.0741], ["Se", 0.1292, 0.9368, 0.0045], ["Se", 0.1288, 0.9352, 0.1444], ["Mo", 0.6294, 0.6026, 0.0738], ["Se", 0.2948, 0.2682, 0.0046], ["Se", 0.2965, 0.2696, 0.1443], ["Mo", 0.7949, 0.9353, 0.0744], ["Se", 0.4623, 0.6027, 0.0044], ["Se", 0.4628, 0.6026, 0.1436], ["Mo", 0.628, 0.1018, 0.0734], ["Se", 0.296, 0.769, 0.0045], ["Se", 0.2953, 0.7684, 0.1441], ["Mo", 0.7945, 0.4348, 0.0734], ["Se", 0.4611, 0.1018, 0.0042], ["Se", 0.4618, 0.1018, 0.1437], ["Mo", 0.962, 0.7708, 0.0737], ["Se", 0.6282, 0.4352, 0.004], ["Se", 0.629, 0.4356, 0.1437], ["Mo", 0.9622, 0.2688, 0.0741], ["Se", 0.6289, 0.9352, 0.0042], ["Se", 0.6286, 0.9367, 0.144], ["O", 0.9732, 0.4526, 0.7593], ["Hf", 0.741, 0.0105, 0.3358], ["Hf", 0.8628, 0.8479, 0.5562], ["O", 0.931, 0.4082, 0.4811], ["O", 0.8566, 0.795, 0.2855], ["Ti", 0.9014, 0.6062, 0.3932], ["O", 0.3925, 0.5666, 0.5572], ["O", 0.0019, 0.8074, 0.5885], ["O", 0.2356, 0.3579, 0.3273], ["O", 0.7101, 0.7156, 0.6099], ["Ti", 0.9806, 0.8959, 0.3361], ["O", 0.8668, 0.5829, 0.7979], ["O", 0.3145, 0.9397, 0.3983], ["O", 0.8314, 0.8651, 0.4736], ["O", 0.5035, 0.732, 0.7752], ["O", 0.5817, 0.9926, 0.3787], ["O", 0.5769, 0.7544, 0.497], ["O", 0.4688, 0.6417, 0.6546], ["Ti", 0.3325, 0.4754, 0.6261], ["O", 0.0682, 0.2104, 0.412], ["O", 0.0789, 0.9728, 0.4181], ["O", 0.7511, 0.2748, 0.5522], ["Ti", 0.9749, 0.3043, 0.4262], ["O", 0.3322, 0.5653, 0.4326], ["Ti", 0.1625, 0.5764, 0.4689], ["O", 0.4382, 0.8498, 0.5975], ["Hf", 0.8264, 0.0673, 0.6562], ["O", 0.4566, 0.6094, 0.2952], ["O", 0.2931, 0.3097, 0.5517], ["Hf", 0.3731, 0.9144, 0.5316], ["O", 0.2828, 0.1932, 0.7485], ["Ti", 0.9627, 0.0354, 0.4483], ["Hf", 0.1012, 0.1843, 0.5868], ["O", 0.7308, 0.9392, 0.5717], ["O", 0.2704, 0.4851, 0.7028], ["O", 0.5905, 0.3267, 0.7918], ["Hf", 0.6279, 0.9285, 0.7576], ["O", 0.061, 0.9697, 0.7162], ["O", 0.9958, 0.053, 0.8098], ["O", 0.1019, 0.5868, 0.6756], ["O", 0.5402, 0.32, 0.5126], ["Ti", 0.7665, 0.3873, 0.785], ["O", 0.6951, 0.8897, 0.686], ["O", 0.5037, 0.201, 0.6682], ["O", 0.2044, 0.9096, 0.5069], ["O", 0.3161, 0.7523, 0.4777], ["Hf", 0.5507, 0.7515, 0.5851], ["O", 0.6418, 0.4177, 0.6044], ["O", 0.7244, 0.9885, 0.8291], ["Hf", 0.9857, 0.3938, 0.564], ["O", 0.1149, 0.0652, 0.3153], ["O", 0.1397, 0.4073, 0.4978], ["Hf", 0.7158, 0.2934, 0.6395], ["O", 0.5476, 0.9808, 0.4904], ["Hf", 0.4717, 0.336, 0.7343], ["O", 0.751, 0.4185, 0.7035], ["O", 0.9011, 0.3165, 0.6496], ["Hf", 0.8856, 0.1683, 0.8212], ["O", 0.0688, 0.2787, 0.7729], ["O", 0.6569, 0.0915, 0.6314], ["O", 0.9785, 0.2347, 0.8935], ["O", 0.6221, 0.7669, 0.3916], ["O", 0.8064, 0.1222, 0.7337], ["Ti", 0.1553, 0.8694, 0.4357], ["O", 0.6139, 0.5563, 0.7131], ["Hf", 0.444, 0.9974, 0.6565], ["O", 0.1577, 0.7612, 0.7728], ["O", 0.1913, 0.6251, 0.2942], ["Ti", 0.2517, 0.8095, 0.3296], ["Ti", 0.5065, 0.3592, 0.4152], ["O", 0.8225, 0.1422, 0.2693], ["O", 0.9413, 0.6863, 0.6831], ["O", 0.6598, 0.8566, 0.2874], ["Hf", 0.7305, 0.0919, 0.5297], ["Hf", 0.6642, 0.6973, 0.3211], ["Hf", 0.8194, 0.3203, 0.2995], ["O", 0.9547, 0.9884, 0.621], ["O", 0.4363, 0.085, 0.5737], ["O", 0.1423, 0.3888, 0.6103], ["Hf", 0.4842, 0.1093, 0.3518], ["O", 0.4064, 0.3726, 0.6508], ["Hf", 0.6853, 0.6687, 0.4509], ["Ti", 0.1098, 0.1428, 0.746], ["O", 0.5759, 0.2464, 0.4118], ["Ti", 0.2155, 0.212, 0.3614], ["O", 0.42, 0.449, 0.7788], ["Ti", 0.4571, 0.5879, 0.7347], ["O", 0.0586, 0.6713, 0.4425], ["O", 0.7505, 0.5051, 0.4395], ["O", 0.7875, 0.2741, 0.8266], ["O", 0.0482, 0.1923, 0.6762], ["O", 0.6247, 0.2143, 0.2954], ["O", 0.098, 0.4753, 0.3953], ["O", 0.8583, 0.491, 0.3391], ["O", 0.36, 0.7492, 0.3652], ["Hf", 0.7386, 0.4454, 0.5201], ["O", 0.3172, 0.3025, 0.4361], ["O", 0.8307, 0.7211, 0.3846], ["Hf", 0.0679, 0.3842, 0.7037], ["O", 0.3575, 0.9508, 0.2922], ["Hf", 0.0734, 0.6832, 0.6123], ["O", 0.9216, 0.1862, 0.5708], ["O", 0.8776, 0.9747, 0.3698], ["O", 0.9677, 0.4424, 0.2472], ["Ti", 0.0993, 0.9474, 0.6471], ["O", 0.4863, 0.9668, 0.7306], ["O", 0.8468, 0.1221, 0.464], ["Hf", 0.7433, 0.5863, 0.6558], ["Hf", 0.432, 0.2593, 0.5859], ["Hf", 0.2792, 0.5445, 0.3472], ["O", 0.033, 0.0577, 0.5194], ["O", 0.5788, 0.5142, 0.3696], ["O", 0.1317, 0.605, 0.55], ["O", 0.3845, 0.2204, 0.3541], ["O", 0.8579, 0.2396, 0.3663], ["O", 0.5134, 0.5022, 0.4734], ["O", 0.891, 0.5102, 0.5897], ["Ti", 0.0184, 0.6233, 0.739], ["Hf", 0.4946, 0.8165, 0.4321], ["O", 0.2282, 0.8769, 0.6419], ["O", 0.7797, 0.6462, 0.5226], ["Ti", 0.3346, 0.436, 0.4868], ["O", 0.0759, 0.7886, 0.3488], ["O", 0.2229, 0.1102, 0.6175], ["H", 0.7996, 0.1044, 0.232], ["H", 0.105, 0.5609, 0.2746], ["H", 0.4647, 0.6824, 0.2717], ["H", 0.9619, 0.5019, 0.2197], ["H", 0.8173, 0.6306, 0.7979], ["H", 0.2195, 0.7761, 0.8029], ["H", 0.0696, 0.2557, 0.9003], ["H", 0.9606, 0.9582, 0.8155]]}, "definitions": "The barrier for holes is the channel's valence edge less the insulator's, and that for electrons is the insulator's conduction edge less the channel's. By our own rule, the glass's valence edge passes over one filled level for every 20 anions, which in oxides usually puts it 0.2 to 0.7 eV under the highest, and with nitrogen can put it further. Its conduction edge passes over up to as many empty levels that are spread over fewer than ten atoms.", "run_times": ["r²SCAN and HSE06 on the channel in our DFT code, 2 runs (3 to 12 atoms): 10 to 58 s each on 16 vCPUs (AMD EPYC).", "melt, quench and vibrations of the glass with PET-MAD, 6 runs (105 atoms): 1,919 to 3,175 s each on 4 vCPUs (AMD EPYC).", "r²SCAN relaxation of the glass in our DFT code, 6 runs (105 atoms): 136 to 359 s each on 16 vCPUs (AMD EPYC).", "levels of the glass in our DFT code, once with HSE06 and twice with dielectric-dependent PBE0, 6 runs (105 atoms): 445 to 846 s each on 16 vCPUs (AMD EPYC, Intel Xeon).", "melt and quench of the film with PET-MAD, 16 runs (132 atoms): 1,866 to 3,560 s each on 4 vCPUs (AMD EPYC).", "relaxation of the sheet on the film with PET-MAD and D3, 16 runs (168 atoms): 516 to 724 s each on 4 vCPUs (AMD EPYC).", "r²SCAN+rVV10 relaxation of the stack in our DFT code, 16 runs (168 atoms): 108 to 250 s each on 16 vCPUs (AMD EPYC, Intel Xeon)."]}